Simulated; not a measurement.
{"formula": "BaIr2In9", "space_group": "P6/mmm", "property": "electron–phonon coupling and superconductivity", "method": {"name": "Harmonic phonons and their coupling to the electrons by linear response in PBEsol, with spin–orbit coupling, and then the isotropic Eliashberg equations, with an assumed μ* of 0.13, the conventional value (arXiv:cond-mat/9604124), which we take at the phonons' root mean square energy", "program": "dft", "known_error": "In our tests on 11 heavy superconductors it gave 0.4 to 3.4 times the measured transition temperatures, and typically 0.8 times."}, "notes": ["The mesh of phonons stands for a supercell 13 Å wide. The electrons' smearing of 0.4 eV, with which the phonons were calculated, can hide a weak charge-density wave. For the sums over the Fermi surface, the phonons and their coupling were interpolated onto a much denser mesh.", "A transition temperature of zero means that none was found down to 0.1 K.", "It's in PBEsol since we don't run r²SCAN's linear response with spin–orbit coupling."], "caution": "Some of these results are doubtful; see the notes after them.", "structure": {"cell": {"a": 8.92, "c": 4.33}, "sites": [["Ba", "1a", 0, 0, 0], ["Ir", "2c", "1/3", "2/3", 0], ["In", "3f", 0.5, 0, 0], ["In", "6m", 0.2075, 0.415, 0.5]], "relaxed_in": "r²SCAN", "starting_structure": "a measured one from the Crystallography Open Database"}, "values": {"electron_phonon_coupling_lambda": 0.21, "lambda_by_the_element_that_moves": {"Ba": 0.04, "Ir": 0.03, "In": 0.14}, "three_lowest_branches_share_of_lambda_percent": 23, "most_strongly_coupled_share_of_the_zone_that_gives_half_of_lambda_percent": 32, "superconducting_temperature_K": 0.0, "superconducting_temperature_at_other_mu_star_K": {"0.10": 0, "0.16": 0}, "superconducting_temperature_anisotropic_K": 0.0, "sommerfeld_coefficient_with_phonon_enhancement_mJ_per_K2_per_mol_of_formula_units": 5.5, "states_of_both_spins_at_fermi_level_per_eV_per_atom": 0.16, "plasma_energy_eV": 2.5, "root_mean_square_fermi_speed_1e6_m_per_s": 0.61, "coupling_weighted_logarithmic_mean_phonon_energy_meV": 7.4, "coupling_weighted_root_mean_square_phonon_energy_meV": 10, "lambda_times_mean_square_phonon_energy_meV2": 22, "phonon_energy_below_which_half_of_lambda_lies_meV": 7.8, "highest_phonon_energy_meV": 32}, "ground_state": {"method": "r²SCAN", "program": "dft", "energy_above_hull_meV_per_atom": 0, "magnetic_order": "none"}, "notes_on_the_results": {"notes": ["The values aren't for the structure given, but for the one to which it relaxes again in PBEsol without spin–orbit coupling, where its volume is 2.3% smaller.", "With an eighth of the points on the mesh for the Fermi surface, λ comes out 1% lower. The full mesh's density of states is within 3% of the converged one. The phonons' own mesh wasn't refined. At q = (0, 0, 0.5) and q = (0.5, 0, 0.5) in the reciprocal axes of the cell that is given, where a distortion would double the primitive cell, the phonons are merely interpolated, so an instability there could be missed."]}, "run_times": {"this_property": ["PBEsol single point, 2 runs (12 atoms): 13 s (54 k-points) and 27 s (432 k-points) on 4 vCPUs (Intel Xeon).", "PBEsol relaxation (12 atoms, 225 k-points, 5 steps): 40 s on 4 vCPUs (Intel Xeon).", "PBEsol+SOC DFPT electron–phonon coupling with its ground state, Boltzmann resistivity and Eliashberg equations (12 atoms, 324 k-points, 12-point q-mesh, 6,144-point fine k- and q-mesh): 67 min on 60 vCPUs (Intel Xeon).", "Together these used 67 vCPU-hours."]}}